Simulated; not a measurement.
{"material": "amorphous SiO₂/largely crystalline HfO₂ with an oxide layer of 50% Ba and 50% P", "family": "dipole layers between amorphous silica and largely crystalline hafnia", "design": {"dopant": "P", "codopant": "Ba", "share": 50}, "added_cations_1e14_per_cm2": {"Ba": 3.63, "P": 3.63}, "method": "Learned potentials made this structure. NEP89 quenched the two films, and PET-MAD relaxed them, and then, with every mass set to 25 u, melted the middle of the stack at 5000 K, held it at 3200 K for 4.5 ps, cooled it to 1400 K in 9 ps and then to 100 K, and relaxed it. r²SCAN at 500 eV (PAW, Γ point, dipole correction) then relaxed it for up to 12 steps, towards 0.12 eV/Å. Atoms tagged 0 stayed where the potentials put them, and those tagged 2 moved as one body. The undoped stacks' and crystalline oxides' values were calculated beforehand in the DFT code, with the same PAW files. A threshold shift is the vacuum step of a blank, which is the same stack with a layer of HfO₂, less this stack's. In trials with P alone, no chain of bonds joined the silica to the hafnia in 3 of 16 cells. The shift of such a cell is that of two separate faces with the oxide between them, and not of a bonded gate stack.", "check_against_measurements": "This method missed its check: for six elements, differences between mean shifts were 0.32 V off, where 0.25 was allowed and predicting no change gives 0.44. That supports a large change's direction, and not its size. The other quantities are unchecked. No measured shift was compared for Ba. No measured shift was compared for P.", "limits": "There is no silicon channel, gate metal or fixed charge, and the layer was put at the interface by hand. The potentials have no explicit long-range electrostatics. PET-MAD's energies favour large dipoles more than r²SCAN's do, so it probably exaggerates differences between layers. The slab's free faces can set its gap. The melt's height is fixed by an assumed volume for each oxide, which the added thickness mostly repeats.", "note": "This is one small glass. Its step scatters from glass to glass by 0.6 to 1.2 V, depending on the layer, so only the mean of many is a prediction. A state's shares are as the DFT code divides it among the atoms, and another division would give other shares.", "zero_of_the_shifts": "The blank only adds HfO₂ to HfO₂, which should shift nothing, yet its vacuum step lies 0.26 ± 0.05 V from that of the stack with no layer, for an unknown cause. So the zero of these shifts is unsure by about that much, and those from the blank were mostly more negative than the measured ones.", "threshold_shift_of_all_cells_V": {"mean": -0.84, "standard_error": 0.082, "cells": 128, "mean_from_the_stack_with_no_layer": -0.575}, "r2SCAN": {"vacuum_step_hafnia_less_silica_eV": -0.427, "slab_gap_eV": 4.23, "highest_filled_state_shares": {"O": 0.96, "Si": 0.0, "Hf": 0.04, "P": 0.0, "Ba": 0.0}, "lowest_empty_state_shares": {"O": 0.59, "Si": 0.02, "Hf": 0.34, "P": 0.01, "Ba": 0.04}, "threshold_shift_V": -0.599, "largest_force_left_eV_per_angstrom": 0.072, "dopants": {"Ba": {"effective_coordination_number": 5.78, "oxygen_bond_angstrom": 2.71, "share_of_its_oxygens_on_Si": 0.29, "share_of_its_oxygens_on_Hf": 0.38}, "P": {"effective_coordination_number": 3.86, "oxygen_bond_angstrom": 1.538, "share_of_its_oxygens_on_Si": 0.25, "share_of_its_oxygens_on_Hf": 0.25}}, "Si_O_Si_bridges": 45, "oxygens_on_one_Si": 6, "O_O_bonds": 0}, "structure_from_the_learned_potentials": {"cell_angstrom": [10.5, 10.5, 30.0], "elements": "O Si O Si O O O O O O Si O Si O O O O Si O Si O O O Si O O Si O O O O Si Si Si O O Si O Si O O O O O O O Si Si Si O Si O Si Si O Si O O O O Si O Si Si O O O O O O Si O O Hf O O O O O O O Hf O O Hf O O Hf Hf Hf Hf O O O O O Hf O O O O O Hf O Hf Hf Hf O Hf O Hf Hf O O O Hf O Hf Hf O O O O Hf O O O O O O Hf O O Hf O O Hf O O Hf Hf O O O P P O Ba O O Ba O P O O O O Ba O O P O Ba O O O", "tags": "1000110001011011010110111001100111110001110011100010011110000100000001001121121222111222111222112121122121211221121121122122122221122211211222111111111111111111111111", "positions_angstrom": [[1.107, 3.741, 9.875], [8.499, 0.38, 6.435], [6.005, 5.307, 8.027], [9.253, 5.872, 6.97], [6.468, 2.312, 12.078], [7.083, 3.515, 9.758], [2.183, 1.842, 8.215], [8.112, 10.235, 7.878], [0.698, 2.908, 6.295], [6.375, 8.984, 9.362], [9.8, 2.844, 7.142], [9.561, 5.345, 10.258], [0.995, 2.207, 9.31], [5.594, 0.103, 7.408], [3.135, 4.37, 12.22], [8.72, 1.696, 10.877], [1.512, 9.627, 7.884], [6.646, 8.266, 10.765], [10.091, 1.973, 8.478], [8.921, 6.76, 9.846], [4.523, 3.82, 9.932], [7.318, 10.379, 5.423], [6.503, 0.972, 9.758], [4.31, 4.745, 11.267], [7.631, 9.07, 11.807], [7.854, 5.862, 6.137], [1.434, 7.113, 6.12], [5.034, 7.496, 13.962], [2.686, 8.323, 9.866], [1.994, 0.681, 5.855], [9.397, 4.352, 7.508], [9.216, 8.733, 12.02], [10.024, 1.172, 11.642], [0.501, 4.895, 10.841], [8.02, 8.126, 15.466], [5.242, 8.183, 11.546], [5.011, 2.874, 6.22], [5.503, 6.865, 5.919], [4.252, 7.87, 5.927], [7.38, 6.864, 10.384], [1.408, 6.229, 10.916], [0.825, 1.311, 10.671], [9.069, 6.907, 8.233], [4.816, 9.271, 5.211], [9.69, 7.958, 10.671], [4.036, 6.177, 10.503], [6.53, 3.712, 12.917], [2.5, 8.381, 8.276], [2.096, 2.129, 6.611], [8.59, 2.023, 6.412], [2.774, 7.075, 10.887], [5.71, 4.23, 5.638], [5.738, 3.947, 8.903], [9.691, 3.617, 13.38], [8.119, 3.987, 13.156], [7.188, 2.137, 10.613], [0.173, 4.455, 12.377], [1.685, 7.072, 7.74], [0.053, 6.23, 6.002], [9.991, 10.393, 6.129], [1.025, 9.971, 6.354], [5.768, 4.845, 12.063], [6.66, 10.376, 8.59], [6.28, 5.552, 6.426], [3.852, 8.416, 7.394], [5.303, 1.534, 5.338], [3.381, 3.003, 6.186], [5.571, 2.79, 7.764], [1.128, 8.597, 5.525], [10.097, 2.046, 13.028], [5.718, 0.02, 5.785], [2.946, 6.941, 5.435], [1.901, 2.53, 19.488], [0.394, 1.816, 18.349], [6.497, 9.206, 22.969], [6.426, 5.46, 18.96], [1.684, 1.855, 16.957], [6.494, 3.959, 22.97], [3.195, 9.401, 15.796], [8.247, 3.633, 24.781], [8.246, 8.884, 24.782], [4.744, 5.073, 23.264], [1.579, 7.546, 20.414], [10.095, 10.484, 18.641], [8.316, 9.66, 19.507], [9.995, 9.207, 22.965], [1.253, 1.19, 24.729], [8.245, 10.322, 23.255], [10.002, 4.965, 16.635], [3.064, 1.222, 20.636], [8.152, 4.459, 18.964], [9.998, 1.232, 22.774], [4.747, 1.19, 24.728], [2.993, 3.96, 22.971], [4.587, 8.461, 17.569], [9.633, 3.192, 17.894], [4.747, 10.321, 23.256], [4.804, 10.464, 21.142], [1.244, 3.631, 24.789], [1.358, 10.487, 21.048], [6.881, 8.225, 19.664], [6.496, 6.483, 22.779], [2.995, 7.737, 24.36], [8.267, 5.589, 20.918], [2.995, 2.484, 24.356], [2.83, 3.633, 17.822], [9.996, 2.486, 24.357], [3.23, 5.151, 18.921], [1.197, 9.234, 19.482], [1.241, 8.884, 24.783], [1.246, 5.071, 23.263], [10.231, 6.429, 20.591], [7.672, 2.816, 19.942], [2.998, 1.237, 22.768], [6.508, 0.183, 18.991], [3.033, 6.09, 20.617], [4.741, 3.631, 24.784], [6.279, 6.476, 20.622], [4.967, 9.299, 19.421], [9.999, 3.956, 22.97], [8.239, 1.194, 24.726], [1.236, 5.171, 21.149], [1.252, 6.443, 24.732], [1.244, 10.323, 23.255], [9.752, 8.313, 19.953], [3.0, 6.487, 22.776], [2.994, 9.211, 22.974], [9.995, 6.482, 22.779], [8.248, 6.442, 24.734], [9.888, 5.629, 18.785], [6.4, 1.528, 20.621], [6.494, 1.233, 22.77], [4.747, 8.88, 24.782], [6.497, 7.734, 24.361], [1.985, 8.378, 17.77], [8.077, 0.093, 21.123], [9.996, 7.739, 24.358], [4.791, 5.216, 21.219], [4.479, 7.608, 20.364], [6.494, 2.485, 24.354], [8.248, 5.072, 23.261], [4.746, 6.44, 24.738], [3.459, 2.6, 14.514], [4.649, 2.331, 20.112], [4.405, 8.325, 12.874], [3.177, 8.261, 16.796], [8.044, 4.909, 16.949], [5.917, 6.123, 16.391], [3.108, 10.249, 19.212], [5.482, 1.623, 15.775], [5.9, 9.774, 15.263], [4.413, 3.794, 16.477], [9.466, 8.045, 14.986], [3.004, 7.673, 12.424], [4.214, 9.775, 13.195], [10.158, 3.932, 14.87], [10.31, 9.259, 15.231], [2.237, 5.321, 14.3], [10.119, 6.724, 15.515], [9.444, 7.826, 13.358], [4.737, 2.819, 15.272], [5.781, 3.693, 14.395], [1.737, 0.526, 14.6], [1.484, 4.591, 16.865], [10.014, 10.136, 12.155], [3.264, 6.884, 16.181]]}, "structure_after_r2SCAN": {"cell_angstrom": [10.5, 10.5, 30.0], "elements": "O Si O Si O O O O O O Si O Si O O O O Si O Si O O O Si O O Si O O O O Si Si Si O O Si O Si O O O O O O O Si Si Si O Si O Si Si O Si O O O O Si O Si Si O O O O O O Si O O Hf O O O O O O O Hf O O Hf O O Hf Hf Hf Hf O O O O O Hf O O O O O Hf O Hf Hf Hf O Hf O Hf Hf O O O Hf O Hf Hf O O O O Hf O O O O O O Hf O O Hf O O Hf O O Hf Hf O O O P P O Ba O O Ba O P O O O O Ba O O P O Ba O O O", "tags": "1000110001011011010110111001100111110001110011100010011110000100000001001121121222111222111222112121122121211221121121122122122221122211211222111111111111111111111111", "positions_angstrom": [[1.138, 3.757, 9.813], [8.499, 0.38, 6.435], [6.005, 5.307, 8.027], [9.253, 5.872, 6.97], [6.538, 2.348, 12.054], [7.107, 3.506, 9.717], [2.183, 1.842, 8.215], [8.112, 10.235, 7.878], [0.698, 2.908, 6.295], [6.416, 8.966, 9.33], [9.8, 2.844, 7.142], [9.6, 5.347, 10.246], [1.002, 2.212, 9.302], [5.594, 0.103, 7.408], [3.234, 4.383, 12.223], [8.753, 1.681, 10.831], [1.512, 9.627, 7.884], [6.676, 8.264, 10.745], [10.091, 1.973, 8.478], [8.943, 6.755, 9.846], [4.537, 3.818, 9.935], [7.318, 10.379, 5.423], [6.508, 0.965, 9.76], [4.387, 4.769, 11.257], [7.666, 9.055, 11.791], [7.854, 5.862, 6.137], [1.434, 7.113, 6.12], [5.15, 7.543, 13.877], [2.715, 8.332, 9.859], [1.994, 0.681, 5.855], [9.397, 4.352, 7.508], [9.254, 8.725, 11.997], [10.048, 1.168, 11.619], [0.553, 4.903, 10.8], [8.157, 8.098, 15.459], [5.247, 8.241, 11.474], [5.011, 2.874, 6.22], [5.503, 6.865, 5.919], [4.252, 7.87, 5.927], [7.405, 6.855, 10.382], [1.472, 6.227, 10.874], [0.857, 1.321, 10.659], [9.069, 6.907, 8.233], [4.816, 9.271, 5.211], [9.722, 7.958, 10.643], [4.094, 6.189, 10.48], [6.644, 3.768, 12.852], [2.5, 8.381, 8.276], [2.096, 2.129, 6.611], [8.59, 2.023, 6.412], [2.83, 7.081, 10.874], [5.71, 4.23, 5.638], [5.738, 3.947, 8.903], [9.79, 3.624, 13.34], [8.232, 4.034, 13.081], [7.225, 2.137, 10.583], [0.276, 4.432, 12.324], [1.685, 7.072, 7.74], [0.053, 6.23, 6.002], [9.991, 10.393, 6.129], [1.025, 9.971, 6.354], [5.875, 4.886, 11.982], [6.66, 10.376, 8.59], [6.28, 5.552, 6.426], [3.852, 8.416, 7.394], [5.303, 1.534, 5.338], [3.381, 3.003, 6.186], [5.571, 2.79, 7.764], [1.128, 8.597, 5.525], [10.124, 2.04, 12.997], [5.718, 0.02, 5.785], [2.946, 6.941, 5.435], [2.15, 2.462, 19.377], [0.605, 1.754, 18.277], [6.751, 9.124, 22.841], [6.647, 5.368, 18.872], [1.85, 1.806, 16.853], [6.749, 3.877, 22.842], [3.355, 9.36, 15.723], [8.502, 3.551, 24.653], [8.501, 8.802, 24.654], [4.999, 4.991, 23.136], [1.809, 7.488, 20.32], [10.333, 10.411, 18.515], [8.553, 9.573, 19.353], [10.25, 9.125, 22.837], [1.508, 1.109, 24.6], [8.5, 10.24, 23.127], [10.193, 4.965, 16.595], [3.322, 1.142, 20.512], [8.375, 4.378, 18.894], [10.253, 1.15, 22.646], [5.002, 1.109, 24.6], [3.248, 3.878, 22.843], [4.795, 8.395, 17.445], [9.877, 3.155, 17.84], [5.002, 10.239, 23.128], [5.055, 10.374, 21.01], [1.498, 3.549, 24.66], [1.609, 10.429, 20.924], [7.114, 8.137, 19.514], [6.75, 6.401, 22.651], [3.25, 7.655, 24.232], [8.511, 5.493, 20.811], [3.25, 2.402, 24.228], [3.019, 3.582, 17.742], [10.251, 2.404, 24.228], [3.468, 5.12, 18.784], [1.418, 9.163, 19.376], [1.496, 8.802, 24.654], [1.5, 4.989, 23.135], [10.476, 6.37, 20.49], [7.933, 2.714, 19.856], [3.253, 1.155, 22.64], [6.746, 0.104, 18.843], [3.275, 6.035, 20.499], [4.996, 3.549, 24.656], [6.518, 6.409, 20.513], [5.214, 9.218, 19.3], [10.254, 3.874, 22.841], [8.493, 1.112, 24.598], [1.483, 5.098, 21.014], [1.506, 6.361, 24.604], [1.499, 10.241, 23.127], [9.984, 8.244, 19.845], [3.255, 6.405, 22.648], [3.249, 9.129, 22.846], [10.25, 6.401, 22.65], [8.502, 6.361, 24.606], [10.099, 5.601, 18.672], [6.65, 1.427, 20.495], [6.749, 1.151, 22.642], [5.002, 8.798, 24.654], [6.751, 7.653, 24.232], [2.197, 8.279, 17.68], [8.312, -0.025, 20.984], [10.251, 7.657, 24.23], [5.027, 5.152, 21.093], [4.725, 7.538, 20.245], [6.748, 2.404, 24.226], [8.502, 4.991, 23.133], [5.001, 6.358, 24.61], [3.704, 2.496, 14.44], [4.906, 2.248, 19.996], [4.457, 8.364, 12.831], [3.377, 8.2, 16.698], [8.249, 4.823, 16.873], [6.114, 6.051, 16.354], [3.353, 10.18, 19.085], [5.826, 1.662, 15.64], [6.045, 9.761, 15.224], [4.604, 3.722, 16.411], [9.591, 8.034, 14.947], [3.058, 7.675, 12.408], [4.234, 9.807, 13.147], [10.295, 3.94, 14.808], [10.427, 9.258, 15.154], [2.329, 5.347, 14.274], [10.28, 6.728, 15.454], [9.511, 7.812, 13.32], [4.962, 2.794, 15.191], [5.911, 3.778, 14.324], [1.904, 0.514, 14.524], [1.679, 4.544, 16.774], [10.04, 10.132, 12.123], [3.469, 6.834, 16.064]]}, "run_times": ["melt and quench of 2 cells with the learned potential PET-MAD, 64 runs (166 atoms): 2,567 to 7,205 s each on 4 vCPUs (AMD EPYC, Intel Xeon).", "r²SCAN relaxation, 128 runs (166 atoms): 124 to 1,775 s each on 16 vCPUs (AMD EPYC, Intel Xeon).", "HSE06 single point, 4 runs (166 atoms): 391 to 830 s each on 16 vCPUs (AMD EPYC)."]}